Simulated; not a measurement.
{"formula": "K2LaPaTe4", "space_group": "P2/m", "property": "magnetic ground state among collinear orders", "method": {"name": "r²SCAN+rVV10", "program": "dft", "known_error": "On compounds of Ce, Yb and the actinides in our tests, it told rightly whether a magnet has a net moment or is an antiferromagnet in 29 of 41, and gave moments to 30 of 43 that have no magnetic order. Its competing phases and elements may have used any of our builds. Put on one zero, their energies agreed within 0.13 meV per atom in nine of ten, but about one magnetic run in fifty ended in another state."}, "notes": ["The moments are spins alone, and a site's is that within a sphere whose radius is about 0.4 of its atom's shortest bond.", "The values with spin–orbit coupling rest on a further run, with no atom moved and the spins started along c. All the others leave it out.", "Few compounds of Pa have been made, so a missing competing phase is likelier than usual.", "A partly filled 5f shell has several states in r²SCAN, and a calculation can end in one that is up to 0.1 eV per atom above the lowest, with another gap and another ranking of the magnetic orders. In our tests, r²SCAN's volumes for metals with moments on uranium, plutonium or americium ran from 6% too small to 15% too large.", "DFT can miss strong correlation in the 5f bands of protactinium, so the real states at the Fermi level may be quite different.", "r²SCAN+rVV10 can give a metal moments that are too large, or that the real one lacks, and can choose the wrong order."], "caution": "Some of these results are doubtful; see the notes after them.", "values": {"magnetic_order": "antiferromagnetic", "kind_of_order_is_decided_in_this_method": false, "net_moment_μB_per_formula_unit": 0.0, "site_moments_μB": {"La": [0.06, -0.06], "Pa": [1.51, -1.51]}, "with_spin_orbit": {"sizes_of_spin_moments_μB": {"Pa": 1.37}}, "without_it_on_the_same_k_points": {"sizes_of_spin_moments_μB": {"Pa": 1.5}}, "list_of_orders": [{"order": "the ground state's order (spins opposed in none of the Pa–Pa pairs at 4.54 Å, none at 8.01 Å and all at 8.56 Å)", "energy_meV_per_magnetic_atom": -1.0}, {"order": "parallel spins", "energy_meV_per_magnetic_atom": 0}, {"order": "spins opposed in none of the Pa–Pa pairs at 4.54 Å, all at 8.01 Å and all at 8.56 Å", "energy_meV_per_magnetic_atom": 10.8}, {"order": "spins opposed in none of the Pa–Pa pairs at 4.54 Å, all at 8.01 Å and none at 8.56 Å", "energy_meV_per_magnetic_atom": 11.0}, {"order": "spins opposed in all of the Pa–Pa pairs at 4.54 Å, all at 8.01 Å and all at 8.56 Å", "energy_meV_per_magnetic_atom": 86}]}, "structure": {"cell": {"a": 8.01, "b": 4.542, "c": 8.557, "beta": 107.6}, "sites": [["K", "1a", 0, 0, 0], ["K", "1e", 0.5, 0.5, 0], ["La", "1f", 0, 0.5, 0.5], ["Pa", "1g", 0.5, 0, 0.5], ["Te", "2m", 0.2475, 0, 0.7214], ["Te", "2n", 0.2651, 0.5, 0.2805]], "relaxed_in": "r²SCAN+rVV10", "starting_structure": "a calculated one from the Alexandria database"}, "ground_state": {"method": "r²SCAN+rVV10", "program": "dft", "energy_above_hull_meV_per_atom": 23}, "notes_on_the_results": {"notes": ["By their coarse meshes of k-points, the list's energies can be several meV off.", "The moments on protactinium are the spins alone, without the orbital moment, which opposes the spin and is usually as large or larger. The real moments on protactinium, and their order, may be quite different, and in many such metals they vanish.", "The magnetic order is undecided, since the lowest states are too close to rank with confidence. One of them has a net moment of 2.0 μB per formula unit, and the values are for another. Spins are parallel out to 8.01 Å, and opposed in all of the Pa–Pa pairs at 8.56 Å and in none at 9.08 Å. The spins form alternating (001) layers, 8.2 Å apart.", "This is the lowest state found from ten collinear starts. The list's distances and energies, per Pa, are from rougher runs with fewer k-points, on the structure relaxed from parallel spins. With the full k-points, and relaxed only where that promised a gain, this state lies 1.5 meV per Pa below parallel spins. Relaxing this order promised next to no gain, so its structure is the one to which the parallel start relaxed. The list leaves out further states, from +70 up.", "Spin–orbit coupling takes the ground state's density of states at the Fermi level from 0.28 to 0.33 per eV per atom."]}}